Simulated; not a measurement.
{"formula": "MgNi2F6", "space_group": "P-31m", "property": "infrared spectrum", "method": {"name": "r²SCAN+U (U = 2.4 eV on Ni), from the harmonic vibrations at Γ and the Born charges, with those charges from Berry phases, and with the electronic permittivity in HSE06", "program": "dft", "known_error": "In our tests of r²SCAN on 200 measured infrared and Raman lines of 41 crystals, half of the frequencies were within 1.6% and nine in ten within 7%, soft ones worst, but no intensity was compared with a measurement; none of those tests was on a magnet."}, "notes": ["In our tests HSE06's electronic permittivity was 5% below the measured one in MnO, and 7 to 25% below PBEsol+U's in four oxides.", "By symmetry, the optical modes are 2A1g + 4Eg, seen in Raman spectra alone; 3A2u + 4Eu, seen in infrared spectra alone; and A1u + 2A2g, seen in neither.", "Only a few kinds of bond are examined in naming a mode's motion, so it may also stretch others.", "The lines are at their harmonic, transverse frequencies. Stability away from Γ wasn't calculated. Intensities are areas, averaged over directions and for a mole of the formula as it's written. A relative one has the largest as 100, and is null where symmetry forbids the line. Brackets give the direction of the field that is absorbed. Only the main shares of the kinetic energy are given.", "The remaining notes are on the crystal's structure and ground state.", "In our tests on five chlorides and bromides, the gap in r²SCAN with a U was up to 1.5 eV too narrow. We have tested no fluoride, whose gap may be several eV too narrow.", "r²SCAN+U can choose the wrong magnetic order, or give one to a crystal that really has none."], "caution": "The crystal's structure or ground state is in some doubt; see the notes after the results.", "values": {"infrared_active_lines": 7, "strongest_line_cm-1": 417, "its_intensity_km_per_mol": 694, "total_intensity_km_per_mol": 2087, "highest_polar_longitudinal_frequency_cm-1": 559, "lines": [{"frequency_cm-1": 143, "symmetry": "A2g", "relative_intensity": null, "raman_active": false, "kinetic_energy": "Ni 78%, F 22%"}, {"frequency_cm-1": 199, "symmetry": "A2u (∥ c)", "relative_intensity": 17, "raman_active": false, "kinetic_energy": "F 80%"}, {"frequency_cm-1": 201, "symmetry": "Eg", "relative_intensity": null, "raman_active": true, "kinetic_energy": "F 87%"}, {"frequency_cm-1": 234, "symmetry": "Eu (⊥ c)", "relative_intensity": 19, "raman_active": false, "kinetic_energy": "F 86%"}, {"frequency_cm-1": 263, "symmetry": "Eg", "relative_intensity": null, "raman_active": true, "kinetic_energy": "Ni 66%, F 34%"}, {"frequency_cm-1": 303, "symmetry": "A1g", "relative_intensity": null, "raman_active": true, "kinetic_energy": "F 100%"}, {"frequency_cm-1": 314, "symmetry": "Eu (⊥ c)", "relative_intensity": 14, "raman_active": false, "kinetic_energy": "Mg 73%"}, {"frequency_cm-1": 336, "symmetry": "Eg", "relative_intensity": null, "raman_active": true, "kinetic_energy": "F 100%", "motion": "stretches Ni–F"}, {"frequency_cm-1": 340, "symmetry": "A2u (∥ c)", "relative_intensity": 3, "raman_active": false, "kinetic_energy": "Mg 68%, Ni 29%", "motion": "stretches Mg–F"}, {"frequency_cm-1": 358, "symmetry": "A2g", "relative_intensity": null, "raman_active": false, "kinetic_energy": "F 78%, Ni 22%", "motion": "stretches Ni–F"}, {"frequency_cm-1": 369, "symmetry": "Eu (⊥ c)", "relative_intensity": 76, "raman_active": false, "kinetic_energy": "F 78%, Ni 22%", "motion": "stretches Ni–F"}, {"frequency_cm-1": 416, "symmetry": "A2u (∥ c)", "relative_intensity": 71, "raman_active": false, "kinetic_energy": "F 72%, Ni 18%", "motion": "stretches Ni–F and Mg–F"}, {"frequency_cm-1": 417, "symmetry": "Eu (⊥ c)", "relative_intensity": 100, "raman_active": false, "kinetic_energy": "F 77%, Mg 17%", "motion": "stretches Mg–F and Ni–F"}, {"frequency_cm-1": 418, "symmetry": "Eg", "relative_intensity": null, "raman_active": true, "kinetic_energy": "F 80%, Ni 20%", "motion": "stretches Ni–F"}, {"frequency_cm-1": 426, "symmetry": "A1u", "relative_intensity": null, "raman_active": false, "kinetic_energy": "F 100%", "motion": "stretches Ni–F"}, {"frequency_cm-1": 492, "symmetry": "A1g", "relative_intensity": null, "raman_active": true, "kinetic_energy": "F 100%", "motion": "stretches Ni–F and Mg–F"}]}, "structure": {"cell": {"a": 5.041, "c": 4.436}, "sites": [["Mg", "1a", 0, 0, 0], ["Ni", "2d", "1/3", "2/3", 0.5], ["F", "6k", 0.3305, 0, 0.2554]], "relaxed_in": "r²SCAN+U (U = 2.4 eV on Ni)", "starting_structure": "a calculated one from the Alexandria database"}, "ground_state": {"method": "r²SCAN+U", "program": "dft", "energy_above_hull_meV_per_atom": 28, "magnetic_order": "antiferromagnetic", "kind_of_order_is_decided_in_this_method": false}, "notes_on_the_results": {"notes": ["The Born charges, as means over directions and each element's atoms, are 2.21 for Mg, 2.03 for Ni and −1.05 for F. A line's dipole needn't follow from the mean Born charges, since their principal values run from −1.29 to −0.66 for F.", "The remaining notes are on the crystal's structure and ground state.", "The magnetic order is undecided, since the lowest states are too close to rank with confidence.", "The gap depends on the order: in r²SCAN+U and on the same k-points, another state, with a net moment of 4.0 μB per formula unit, has a gap that is 0.15 eV narrower."]}, "run_times": {"this_property": ["r²SCAN+U finite-difference Γ-point phonons with their ground state (18 atoms, 48 k-points, spin-polarised): 57 s on 16 vCPUs (AMD EPYC).", "r²SCAN+U single point with Berry-phase polarisation, 4 runs (18 atoms, 75 k-points, spin-polarised): 11 to 39 s each on 4 vCPUs (AMD EPYC), summing to 2.0 min.", "r²SCAN+U single point with Berry-phase polarisation, 3 runs (18 atoms, 75 k-points, spin-polarised): 16 to 24 s each on 16 vCPUs (AMD EPYC), summing to 59 s.", "HSE06 single point (18 atoms, 18 k-points, spin-polarised): 19 s on 16 vCPUs (AMD EPYC).", "HSE06 DFPT permittivity and Born charges with their ground state (18 atoms, 18 k-points, further k-points of its own for the field's response, spin-polarised): 2.6 min on 16 vCPUs (AMD EPYC).", "Together these used 86 vCPU-minutes."]}}